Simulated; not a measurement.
{"formula": "Tl2In2TeSe3", "space_group": "Fmm2", "property": "refractive index and optical absorption", "method": {"name": "r²SCAN+rVV10 by independent particles, moved to HSE06's gap, without excitons, local fields, phonons or spin–orbit coupling", "program": "dft", "known_error": "In our tests on 54 crystals with direct gaps over 1.2 eV, it missed the refractive index measured below the gap by 3% on average, while Abbe numbers were about a quarter too high, and absorption near the edge was often only half the measured."}, "notes": ["If p, d or f levels of Tl and Te form a band edge, spin–orbit coupling mixes them, which can brighten a weak or forbidden transition, though not one that parity forbids, and can shrink the spread between polarisations.", "The onsets share the error of HSE06's gap. In our tests on 56 compounds of Tl, Pb or Bi, HSE06 without spin–orbit coupling missed the measured gap by 0.5 eV on average, and was usually too wide.", "Coordinates of k are in the reciprocal axes of the conventional cell.", "The remaining notes are on the crystal's structure and ground state.", "Without spin–orbit coupling, a narrow gap in r²SCAN+rVV10 of a compound of Sb, Te, Hg or Tl can be too wide as well as too narrow.", "With spin–orbit coupling a gap in r²SCAN+rVV10 is usually too narrow, so it needn't be nearer the real one than the gap without."], "caution": "Some of these results are doubtful; see the notes after them.", "values": {"refractive_index_at_long_wavelengths": 3.04, "electronic_permittivity": 9.23, "refractive_index_at_589_nm": 3.67, "refractive_index_at_589_nm_by_polarisation": {"along a": 3.61, "along b": 3.66, "along c": 3.73}, "birefringence_at_long_wavelengths": 0.122, "birefringence_at_589_nm": 0.122, "abbe_number": null, "onset_of_direct_absorption_at_1_per_μm_eV": 2.02, "onset_above_band_gap_eV": 1.01, "onset_of_direct_absorption_at_10_per_μm_eV": 2.47, "direct_absorption_at_589_nm_per_μm": 2.1, "efficiency_of_an_ideal_solar_cell_0.5_μm_thick_by_direct_absorption_percent": 12.8}, "structure": {"cell": {"a": 6.947, "b": 11.622, "c": 11.578}, "sites": [["Tl", "8b", 0.25, 0.25, 0], ["In", "8d", 0.2448, 0, 0.2438], ["Te", "4a", 0, 0, 0.9314], ["Se", "4a", 0, 0, 0.5766], ["Se", "8c", 0, 0.172, 0.2477]], "relaxed_in": "r²SCAN+rVV10", "starting_structure": "a calculated one from the Open Quantum Materials Database"}, "ground_state": {"method": "r²SCAN+rVV10", "program": "dft", "energy_above_hull_meV_per_atom": 11, "magnetic_order": "none"}, "notes_on_the_results": {"notes": ["Every transition is moved up by 0.17 eV, which makes the least direct gap 1.01 eV, as in HSE06. That is also its band gap.", "The transition across r²SCAN+rVV10's least direct gap, at the zone-boundary point k = (0, 1, 1), is weak: its Kane energy 2|p|²/m is 0.04 eV, as a mean over polarisations (0.00 along a, 0.13 along b and 0.00 along c). The first transition at that point whose mean Kane energy is 1 eV or more lies 1.51 eV higher.", "Direct absorption that is under 1 per μm, but can still matter in a thick piece, begins at the least direct gap of 1.01 eV.", "Some polarisation reaches 1 per μm at 1.76 eV, and at 2.31 eV all of them do, a spread of 0.56 eV. By axis, it is first reached at 2.31 eV along a, 1.76 eV along b and 2.07 eV along c.", "Up to 8 eV, the mean ε₂, smoothed by 0.1 eV, has a peak of 15 at 3.8 eV.", "Light of 589 nm lies above the direct gap, so the index there is the real part of a complex one, which we haven't tested and which can change fast with the wavelength. The mean index rises by 0.5692 from 656 to 486 nm, for an Abbe number of 4.7, which doesn't count, since the crystal absorbs at or near those wavelengths.", "Sunlight (AM1.5G) offers 47.5 mA/cm² above the band gap of 1.01 eV, of which a film 500 nm thick on a mirror, with no reflection at its front, absorbs 19.9. With only the radiative loss of a perfect absorber with that gap, a film's efficiency would be 12.8%.", "Spin–orbit coupling, which is left out, narrows the least direct gap by 0.21 eV, and may move the onsets by as much. The absorption at 589 nm could then be much stronger."]}, "run_times": {"this_property": ["HSE06 single point with band energies (8 atoms, 4×4×4 k-mesh, bands at 4 k-points): 47 s on 16 vCPUs (Intel Xeon).", "r²SCAN+rVV10 single point with independent-particle optics (8 atoms, 144 k-points, 72-point k-mesh for the optics, 100 bands, k·p interpolation between the k-points): 91 s on 4 vCPUs (Intel Xeon).", "r²SCAN+rVV10 single point with independent-particle optics (8 atoms, 144 k-points, 1 k-point for the optics, 14 empty bands): 81 s on 4 vCPUs (Intel Xeon).", "Together these used 24 vCPU-minutes."]}}